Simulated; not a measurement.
{"formula": "Sc2ZrRu3Ge3", "space_group": "Amm2", "property": "plasma frequency and Fermi velocity", "method": {"name": "r²SCAN", "program": "The DFT code and BoltzTraP2 26.3.1", "known_error": "In our tests on 28 metals, its plasma frequencies missed the measured ones by 13% in the median and were mostly too high, most of all in the magnets Fe and FeSn, at 1.7 and 2.6 times the measured."}, "notes": ["BoltzTraP2 interpolated the bands from 240 irreducible k-points. The sums over the Fermi surface are at 300 K, without spin–orbit coupling. The plasma frequency is Drude's, unscreened. All electrons are taken to have one mean free path λ, which isn't calculated. Correlations that make electrons heavier are left out.", "These are the figures of the magnetic order that is given, and can change much with that order."], "caution": "Some of these results are doubtful; see the notes after them.", "values": {"plasma_frequency_eV": 3.48, "rms_fermi_velocity_1e5_m_per_s": 4.49, "resistivity_times_mean_free_path_1e-16_ohm_m2": 19.2, "lowest_plasma_frequency_eV": 1.17, "highest_plasma_frequency_eV": 5.71, "resistivity_times_mean_free_path_along_best_axis_1e-16_ohm_m2": 7.38, "resistivity_times_mean_free_path_along_worst_axis_1e-16_ohm_m2": 122, "spin_polarisation_of_current_percent": 4}, "structure": {"cell": {"a": 3.562, "b": 11.923, "c": 6.901}, "sites": [["Sc", "4d", 0, 0.2029, 0], ["Zr", "2a", 0, 0, 0.3898], ["Ru", "2b", 0.5, 0, 0.0469], ["Ru", "4e", 0.5, 0.123, 0.6694], ["Ge", "2a", 0, 0, 0.7988], ["Ge", "4e", 0.5, 0.1692, 0.2952]], "relaxed_in": "r²SCAN", "starting_structure": "a calculated one from the Open Quantum Materials Database"}, "ground_state": {"method": "r²SCAN", "program": "dft", "energy_above_hull_meV_per_atom": 3, "magnetic_order": "ferrimagnetic", "kind_of_order_is_decided_in_this_method": false}, "notes_on_the_results": {"notes": ["The plasma frequency is 5.71 eV along a, 1.50 along c and 1.17 along b, with a root mean square of 3.48.", "The resistivity times λ is 7.38 × 10⁻¹⁶ Ω m² along a, 81.6 along c and 122 along b, with a harmonic mean of 19.2.", "The mean plasma frequency is 2.41 eV for the spin of the positive moments and 2.50 eV for the spin of the negative moments, which add in squares. In these sums the two spins have 0.20 and 0.18 states per eV and atom, with root-mean-square velocities of 4.31 and 4.69 × 10⁵ m/s. With one relaxation time, the current's spin polarisation is 4%, in favour of the spin of the negative moments.", "Its free electrons move almost only along one direction. Such a metal often opens a gap by a Peierls distortion, which needs a larger cell or less symmetry than the relaxation allows.", "The remaining notes are on the crystal's structure and ground state.", "The magnetic order is undecided, since the lowest states are too close to rank with confidence. DFT often gives a metal weak moments that the real one lacks, so this one's may not be real."]}, "run_times": {"this_property": ["r²SCAN single point with band energies, 3 runs (9 atoms, 672 k-points, spin-polarised): from 44 s (bands at 90 k-points) to 52 s (bands at 320 k-points) on 16 vCPUs (AMD EPYC), summing to 2.3 min.", "BoltzTraP2, band interpolation and Boltzmann transport, 2 runs (9 atoms, 10 bands): 4 s (90 irreducible k-points) and 5 s (240 irreducible k-points) on 4 vCPUs (AMD EPYC).", "Together these used 38 vCPU-minutes."]}}